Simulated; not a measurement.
{"material": "amorphous Ba₀.₈Ti₀.₂O₁.₂ on GaN", "family": "amorphous insulators on GaN and silicon carbide", "design": {"channel": "GaN", "host": "Ba", "guest": "Ti", "share": 0.2, "nitrogen": 0}, "what": "one cell of amorphous Ba₀.₈Ti₀.₂O₁.₂", "formula": "Ba32Ti8O48", "method": "Quenched from the melt with the learned potential PET-MAD, which also gave the vibrations, and relaxed with its cell in r²SCAN (our DFT code). The gap with vibrations is from one snapshot, so its difference from the gap at rest is noisy. A gap is at Γ. It passes over one filled level for every 20 anions, and up to as many empty ones that are spread over fewer than ten atoms. The optical permittivity is from r²SCAN in VASP.", "check_against_measurements": {"summary": "Barriers for holes were compared with 18 photoemission values from three groups, mostly of simple oxides on GaN. A change of insulator within one group's values was 0.63 eV off, against 1.03 eV for predicting no change, but among the metal oxides alone it was hardly better than predicting no change. Barriers for electrons failed the same check (1.6 eV off, no better than no change), and oxynitrides, the interface's own dipole and the other properties are unchecked.", "properties": {"barrier for holes": {"bar": "missed, with an error in a change of 0.63 eV, where 0.5 was allowed and predicting no change gives 1.03", "least_change_taken_as_resolved": "0.65 eV"}}, "failed": {"barrier for electrons": "an error in a change of 1.63 eV, against a bar of 0.50 and 1.60 for predicting no change"}}, "known_limit": "Against 12 measured cases on GaN and SiC, ten of this method's conduction edges were within about 0.8 eV, as often high as low. MgO's was about 3 eV too low, and that of an oxide of Al and Ti 1.5 eV too high. So a change in the barrier for electrons between insulators was no better than predicting none.", "caveats": ["By our own rule, a cell is partly crystallised if its cations' strongest Bragg peak is over half a perfect crystal's. Glassy ones have 0.15 to 0.4 of it, and some lie between.", "The hybrid's gaps of these glasses can miss those of real films by about 2 eV either way. Silica's is 9.9 eV against a measured 8.9 (Afanas'ev and Stesmans, 2000), and MgO's barriers on GaN are 2.3 eV for holes and 0.1 for electrons, against a measured 1.2 and 2.8 (Supardan and colleagues, 2019)."], "quench_ps": 13.8, "partly_crystallised": false, "density_g_cm3": 4.77, "optical_permittivity_zz": 3.434, "gap_ev": {"r2scan": 2.412, "hse06": 3.265, "dielectric_dependent_pbe0": 4.311, "dielectric_dependent_pbe0_with_vibrations": 4.186}, "cations": {"Ba": {"anions_around": 5.375, "median_bond_angstrom": 2.709}, "Ti": {"anions_around": 4.0, "median_bond_angstrom": 1.822}}, "largest_force_left_ev_angstrom": 0.06, "structure_from_learned_potential": {"lattice_angstrom": [[12.501, 0.0, 0.0], [0.0, 12.501, 0.0], [0.0, 0.0, 12.501]], "sites_fractional": [["O", 0.0956, 0.6079, 0.3388], ["O", 0.8914, 0.5311, 0.5953], ["O", 0.5938, 0.6751, 0.6185], ["Ba", 0.2804, 0.3829, 0.7209], ["O", 0.38, 0.7529, 0.4276], ["Ba", 0.008, 0.6896, 0.9818], ["O", 0.4405, 0.6428, 0.8062], ["O", 0.2336, 0.9423, 0.8697], ["Ti", 0.471, 0.491, 0.2446], ["Ba", 0.2624, 0.6796, 0.2609], ["O", 0.215, 0.0993, 0.1272], ["Ti", 0.0935, 0.1793, 0.6564], ["O", 0.5305, 0.863, 0.7632], ["Ba", 0.2601, 0.7405, 0.8121], ["O", 0.7344, 0.4959, 0.0801], ["Ba", 0.5718, 0.5227, 0.9421], ["Ti", 0.0735, 0.3773, 0.0036], ["O", 0.1792, 0.8441, 0.3762], ["Ba", 0.4193, 0.205, 0.5], ["Ba", 0.0838, 0.6499, 0.574], ["O", 0.45, 0.3778, 0.6014], ["O", 0.9673, 0.961, 0.2459], ["O", 0.0183, 0.9119, 0.0121], ["O", 0.5789, 0.5407, 0.3268], ["O", 0.9532, 0.469, 0.0034], ["Ba", 0.6829, 0.688, 0.2049], ["O", 0.3393, 0.9774, 0.4864], ["Ba", 0.5551, 0.8838, 0.4328], ["O", 0.0304, 0.2393, 0.9962], ["O", 0.4315, 0.3928, 0.8822], ["O", 0.5033, 0.1348, 0.6855], ["Ba", 0.96, 0.4724, 0.7667], ["O", 0.7909, 0.1647, 0.336], ["Ba", 0.2126, 0.9077, 0.0681], ["Ba", 0.8753, 0.1324, 0.9022], ["Ti", 0.9152, 0.9215, 0.1136], ["O", 0.7715, 0.3775, 0.8739], ["O", 0.0486, 0.126, 0.528], ["Ba", 0.1945, 0.1397, 0.9114], ["Ti", 0.8155, 0.4019, 0.0076], ["O", 0.6314, 0.8815, 0.2477], ["Ba", 0.5645, 0.3119, 0.7418], ["Ba", 0.3128, 0.2655, 0.1786], ["Ba", 0.9661, 0.1881, 0.1999], ["O", 0.586, 0.1099, 0.4107], ["O", 0.8124, 0.2829, 0.0891], ["Ba", 0.1784, 0.4118, 0.4117], ["Ba", 0.1742, 0.0593, 0.363], ["Ba", 0.9622, 0.5123, 0.2311], ["O", 0.2664, 0.2326, 0.3624], ["Ba", 0.9125, 0.3198, 0.5086], ["Ba", 0.7079, 0.8595, 0.9465], ["Ba", 0.0294, 0.9025, 0.751], ["O", 0.2015, 0.6962, 0.0279], ["O", 0.776, 0.1505, 0.5686], ["Ba", 0.6668, 0.0159, 0.6861], ["O", 0.0405, 0.6871, 0.7873], ["Ba", 0.6591, 0.0618, 0.2081], ["Ba", 0.3607, 0.9956, 0.7049], ["Ti", 0.5524, 0.7192, 0.7523], ["Ba", 0.7166, 0.545, 0.4906], ["Ba", 0.3041, 0.5173, 0.9989], ["Ba", 0.4223, 0.5654, 0.5277], ["Ba", 0.804, 0.7539, 0.6582], ["O", 0.5063, 0.3548, 0.2066], ["O", 0.7244, 0.8946, 0.54], ["O", 0.6938, 0.334, 0.4577], ["Ba", 0.7024, 0.3687, 0.2511], ["O", 0.2362, 0.8112, 0.6181], ["Ba", 0.9682, 0.7679, 0.3549], ["O", 0.2329, 0.5198, 0.5818], ["O", 0.4631, 0.5752, 0.1251], ["O", 0.0333, 0.1118, 0.7731], ["O", 0.1485, 0.4151, 0.8895], ["Ba", 0.8861, 0.997, 0.4729], ["O", 0.9809, 0.3446, 0.3259], ["O", 0.8553, 0.7887, 0.107], ["O", 0.2356, 0.1728, 0.6848], ["O", 0.1578, 0.4043, 0.1161], ["Ti", 0.702, 0.1888, 0.4503], ["O", 0.3442, 0.4971, 0.3163], ["O", 0.8153, 0.0191, 0.0683], ["Ti", 0.2809, 0.8435, 0.4813], ["O", 0.6653, 0.6919, 0.843], ["O", 0.0578, 0.32, 0.6568], ["O", 0.8206, 0.9356, 0.8124], ["O", 0.8191, 0.6187, 0.3316], ["O", 0.9628, 0.8286, 0.5574]]}, "structure_after_r2scan": {"lattice_angstrom": [[12.721, -0.398, 0.292], [-0.398, 12.669, -0.203], [0.292, -0.203, 11.999]], "sites_fractional": [["O", 0.0968, 0.6069, 0.3483], ["O", 0.8966, 0.5062, 0.5949], ["O", 0.5982, 0.6573, 0.6368], ["Ba", 0.2838, 0.3851, 0.7228], ["O", 0.3756, 0.7564, 0.4207], ["Ba", 0.0183, 0.6902, 0.9966], ["O", 0.4258, 0.6216, 0.8108], ["O", 0.2292, 0.9474, 0.8485], ["Ti", 0.4741, 0.4884, 0.2531], ["Ba", 0.2642, 0.6658, 0.2498], ["O", 0.2332, 0.0977, 0.116], ["Ti", 0.0995, 0.1779, 0.6441], ["O", 0.4894, 0.8407, 0.7481], ["Ba", 0.2556, 0.7161, 0.7727], ["O", 0.7374, 0.4916, 0.0937], ["Ba", 0.585, 0.5082, 0.9446], ["Ti", 0.0786, 0.3839, 0.0115], ["O", 0.1868, 0.8428, 0.3451], ["Ba", 0.4171, 0.2117, 0.4759], ["Ba", 0.0667, 0.6455, 0.5632], ["O", 0.439, 0.385, 0.5869], ["O", 0.9793, 0.9755, 0.2575], ["O", 0.0399, 0.9053, 0.0172], ["O", 0.5795, 0.5395, 0.341], ["O", 0.9567, 0.4638, 0.0169], ["Ba", 0.6937, 0.6793, 0.217], ["O", 0.343, 0.9795, 0.4609], ["Ba", 0.5478, 0.8931, 0.4087], ["O", 0.0364, 0.245, 0.9993], ["O", 0.4332, 0.3841, 0.8862], ["O", 0.5081, 0.1416, 0.6617], ["Ba", 0.978, 0.4753, 0.7726], ["O", 0.7914, 0.1692, 0.3507], ["Ba", 0.2413, 0.9037, 0.0471], ["Ba", 0.8714, 0.1313, 0.8882], ["Ti", 0.9353, 0.9285, 0.1198], ["O", 0.7778, 0.3787, 0.8769], ["O", 0.0506, 0.1248, 0.5129], ["Ba", 0.1886, 0.1369, 0.9085], ["Ti", 0.8169, 0.3983, 0.017], ["O", 0.6294, 0.8891, 0.2046], ["Ba", 0.5643, 0.3177, 0.7169], ["Ba", 0.3135, 0.2775, 0.1595], ["Ba", 0.9622, 0.1928, 0.2071], ["O", 0.5843, 0.1053, 0.3964], ["O", 0.8028, 0.2794, 0.0977], ["Ba", 0.1753, 0.4029, 0.4239], ["Ba", 0.1776, 0.0568, 0.3367], ["Ba", 0.9625, 0.5059, 0.2495], ["O", 0.261, 0.2412, 0.3521], ["Ba", 0.9052, 0.3086, 0.5264], ["Ba", 0.7113, 0.8574, 0.9883], ["Ba", 0.0494, 0.8964, 0.7445], ["O", 0.21, 0.6983, 0.0315], ["O", 0.7616, 0.1397, 0.5853], ["Ba", 0.6371, 0.0026, 0.6975], ["O", 0.0392, 0.6878, 0.7925], ["Ba", 0.6722, 0.0761, 0.1965], ["Ba", 0.352, 0.9993, 0.685], ["Ti", 0.5365, 0.7099, 0.7665], ["Ba", 0.7218, 0.5384, 0.5104], ["Ba", 0.3178, 0.531, 0.9871], ["Ba", 0.4211, 0.5766, 0.5302], ["Ba", 0.7861, 0.7784, 0.6683], ["O", 0.5042, 0.3516, 0.2184], ["O", 0.706, 0.8955, 0.5336], ["O", 0.6804, 0.3215, 0.4841], ["Ba", 0.6918, 0.3649, 0.2689], ["O", 0.216, 0.8285, 0.6008], ["Ba", 0.9776, 0.7753, 0.3473], ["O", 0.229, 0.5529, 0.6217], ["O", 0.4758, 0.5673, 0.1285], ["O", 0.0345, 0.1067, 0.763], ["O", 0.152, 0.4311, 0.8922], ["Ba", 0.8797, 0.0005, 0.4787], ["O", 0.987, 0.3449, 0.3418], ["O", 0.8687, 0.7966, 0.127], ["O", 0.239, 0.1734, 0.6672], ["O", 0.1607, 0.415, 0.1258], ["Ti", 0.6924, 0.1795, 0.4659], ["O", 0.3471, 0.4974, 0.3257], ["O", 0.8446, 0.0241, 0.0738], ["Ti", 0.2762, 0.8486, 0.4599], ["O", 0.6394, 0.7045, 0.8686], ["O", 0.0711, 0.3175, 0.651], ["O", 0.791, 0.9477, 0.8177], ["O", 0.8221, 0.6199, 0.3442], ["O", 0.9523, 0.8277, 0.5547]]}, "run_times": ["r²SCAN and HSE06 on the channel's crystal in our DFT code (4 atoms): 11 s on 16 vCPUs (Intel Xeon).", "melt, quench and vibrations of the glass with PET-MAD, 6 runs (88 atoms): 567 to 1,671 s each on 4 vCPUs (AMD EPYC, Intel Xeon).", "r²SCAN relaxation of the glass in our DFT code, 6 runs (88 atoms): 471 to 1,022 s each on 16 vCPUs (Intel Xeon).", "levels of the glass in our DFT code, once with HSE06 and twice with dielectric-dependent PBE0, 6 runs (88 atoms): 453 to 738 s each on 16 vCPUs (Intel Xeon).", "melt and quench of the insulator on the channel with PET-MAD, 10 runs (276 atoms): 852 to 2,366 s each on 16 vCPUs (AMD EPYC).", "r²SCAN relaxation of the stack in our DFT code, 10 runs (366 atoms): 873 to 1,919 s each on 16 vCPUs (Intel Xeon)."]}